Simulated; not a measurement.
{"material": "CuAu(101) on HfO₂(001) (tetragonal zirconia structure)", "family": "metal films on oxides and halides", "design": {"metal": "CuAu(101)", "substrate": "t-HfO2(001)"}, "interface": "CuAu(101) on HfO₂(001) (tetragonal zirconia structure)", "metal_structure": "L1₀", "model": "A clean film on a clean face, at 0 K. It is strained to a common cell with at least six of its atoms to a layer, and never to a smaller one or a multiple of that, even where the two lattices match, so it usually meets the face at many different sites. The work of adhesion is the work to part them, or twice the metal's surface energy if that is less. The contact angle follows from it by the Young–Dupré equation.", "method": "r²SCAN+rVV10 with PAW at 450 eV, in the DFT code. The learned potential PET-MAD searched for the face's reconstruction and the film's placing, and DFT relaxed the lowest that it found, with the ceramic's lower half held and the film's outer layers rigid. There is no dipole correction. Each material's crystal and surface energy, and an insulator's band edges, were calculated once beforehand, and aren't among this design's timed runs.", "check_against_measurements": {"summary": "The work of adhesion was compared with published wetting, mostly read at second hand (Harding 1970, Ogino 1973, Li 1992, Gladkikh 2015, and others). Nearly all is of liquid drops, whose works were divided by 0.78, the median ratio of the liquids' measured tensions to the calculated surface energies. On 46 pairs, changes were 0.73 J/m² off, against 0.84 for predicting none, but changes of substrate alone were no better than predicting none, and Fe, Co and Ni on silica came out about 1 J/m² too low. So the least change is supported only for a change of metal. A single contact angle, fitted to all pairs, does better, at 0.60. Pairs that reacted in the laboratory were left out, though some are allowed here, such as Ti on MgO. The angle was not scored, and the height and the barrier are unchecked. Three pairs that were found later, on Y₂O₃ and BaTiO₃, were missed by 0.4 to 0.6 J/m², and leave those figures nearly as they are. Only 16 of the listed crystals were compared, so the rest are unchecked, as are films of Sb, Bi and compounds.", "properties": {"work of adhesion": {"bar": "missed, with an error in a change of 0.73 J/m² where at most 0.45 was allowed, and 73% of signs right where 80% were needed", "least_change_taken_as_resolved": "0.8 J/m²"}}, "failed": {"a work of adhesion's change between two substrates": "an error in a change of 0.68 J/m², against a bar of 0.45 and 0.60 for predicting no change"}}, "warnings": ["The film is perfectly ordered, and none of its elements is let gather at a face. Its contact angle is only formal."], "work_of_adhesion_J_per_m2": 0.83, "work_to_part_J_per_m2": 0.83, "work_to_part_before_sides_relax_J_per_m2": 1.2, "work_to_part_by_PET_MAD_J_per_m2": 0.49, "given_back_as_sides_relax_J_per_m2": {"film": 0.13, "ceramic": 0.23}, "contact_angle_degrees": 114, "metal_surface_energy_J_per_m2": 1.41, "ceramic_surface_energy_mean_of_both_faces_J_per_m2": 1.74, "first_layer_above_highest_ceramic_atom_angstrom": 2.12, "first_layer_to_nearest_ceramic_atom": {"Au–O": {"least_angstrom": 2.46, "mean_angstrom": 2.96, "film_atoms": 5, "film_atoms_near_the_least": 1, "near_means_within_angstrom": 0.35}, "Au–Hf": {"least_angstrom": 2.95, "mean_angstrom": 3.42, "film_atoms": 5, "film_atoms_near_the_least": 1, "near_means_within_angstrom": 0.35}, "Cu–O": {"least_angstrom": 2.03, "mean_angstrom": 2.3, "film_atoms": 5, "film_atoms_near_the_least": 4, "near_means_within_angstrom": 0.35}, "Cu–Hf": {"least_angstrom": 3.19, "mean_angstrom": 3.3, "film_atoms": 5, "film_atoms_near_the_least": 5, "near_means_within_angstrom": 0.35}}, "in_the_top_angstrom_of_a_cell_of_the_bare_face": "1 O and 1 Hf", "area_angstrom2": 63.7, "film_principal_strains": [0.0502, -0.0605], "angle_as_laid_between_film_shortest_in_plane_bond_and_face_shortest_repeat_degrees": 23.2, "k_mesh": [5, 2, 1], "electron_barrier_with_HSE06_edges_eV": 1.87, "ceramic_HSE06_gap_on_its_mesh_eV": 6.36, "barrier_range_over_the_middle_atoms_eV": 0.69, "barrier_definition": "The bulk's HSE06 conduction edge, lined up on the electrostatic potential at the slab's middle atoms, less the slab's r²SCAN+rVV10 Fermi level. The range is the span of those atoms' line-ups. That span is between single sites of a thin, relaxed slab, and isn't the mean's error. In 173 test designs the innermost atoms alone moved the mean by at most about 0.25 eV.", "bulk_HSE06_and_r2SCAN_edges_seconds_on_16_CPUs": 11, "crystals": ["CuAu is indexed in P4/mmm, with a = 2.845 Å, c = 3.533 Å, as DFT relaxed it. It started from the Crystallography Open Database's entry 9004223, which PET-MAD relaxed first."], "structure_relaxed_by_PET_MAD": {"cell_angstrom": [[3.569, 3.569, 0.0], [-7.137, 10.706, 0.0], [0.0, 0.0, 29.678]], "elements": ["O", "O", "O", "O", "O", "Hf", "Hf", "Hf", "Hf", "Hf", "O", "O", "O", "O", "O", "O", "O", "O", "O", "O", "Hf", "Hf", "Hf", "Hf", "Hf", "O", "O", "O", "O", "O", "O", "O", "O", "O", "O", "Hf", "Hf", "Hf", "Hf", "Hf", "O", "O", "O", "O", "O", "O", "O", "O", "O", "O", "Hf", "Hf", "Hf", "Hf", "Hf", "O", "O", "O", "O", "O", "Cu", "Cu", "Cu", "Cu", "Cu", "Au", "Au", "Au", "Au", "Au", "Cu", "Cu", "Cu", "Cu", "Cu", "Au", "Au", "Au", "Au", "Au", "Cu", "Cu", "Cu", "Cu", "Cu", "Au", "Au", "Au", "Au", "Au", "Cu", "Cu", "Cu", "Cu", "Cu", "Au", "Au", "Au", "Au", "Au"], "positions_angstrom": [[-1.844, 7.14, 5.5], [-1.844, 10.708, 5.5], [-5.413, 10.708, 5.5], [1.724, 3.571, 5.5], [-1.844, 3.571, 5.5], [-3.631, 7.139, 6.44], [-3.631, 10.708, 6.44], [3.506, 3.571, 6.44], [-0.062, 3.571, 6.44], [-0.062, 7.139, 6.44], [-3.628, 8.924, 7.374], [-3.628, 12.492, 7.374], [-0.059, 1.786, 7.374], [-0.059, 5.355, 7.374], [-0.059, 8.924, 7.374], [-1.828, 7.139, 8.092], [-1.828, 10.708, 8.092], [-5.396, 10.708, 8.092], [1.741, 3.57, 8.092], [-1.828, 3.57, 8.092], [-1.78, 8.923, 9.068], [-5.349, 8.923, 9.068], [-5.349, 12.492, 9.068], [1.788, 5.355, 9.068], [-1.78, 5.355, 9.068], [-3.569, 8.922, 10.091], [-3.569, 12.49, 10.091], [-0.0, 1.784, 10.091], [-0.0, 5.353, 10.091], [-3.569, 5.353, 10.091], [-1.774, 7.152, 10.738], [-1.745, 10.775, 10.718], [-5.394, 10.608, 10.775], [1.78, 3.553, 10.742], [-1.786, 3.571, 10.746], [-3.538, 7.253, 11.701], [-3.552, 10.704, 11.589], [-7.182, 10.571, 11.753], [-0.001, 3.532, 11.69], [0.004, 7.187, 11.712], [-3.189, 9.034, 12.617], [-4.034, 12.33, 12.641], [-0.094, 1.704, 12.696], [-0.003, 5.349, 12.685], [0.067, 9.036, 12.7], [-1.584, 7.213, 13.448], [-1.642, 10.975, 13.512], [-5.736, 10.419, 13.59], [1.626, 3.512, 13.464], [-1.827, 3.59, 13.428], [-1.705, 9.067, 14.24], [-5.43, 8.902, 14.816], [1.606, 1.645, 14.246], [1.699, 5.333, 14.273], [-1.756, 5.414, 14.28], [-3.445, 9.03, 15.187], [-3.86, 12.082, 15.308], [-0.15, 1.699, 15.326], [-0.016, 5.389, 15.34], [0.096, 9.231, 15.302], [-1.855, 10.715, 17.6], [-6.559, 20.488, 17.235], [-3.924, 15.821, 17.339], [-0.75, 15.109, 17.256], [-6.913, 16.166, 17.359], [-2.642, 13.429, 17.541], [-0.031, 12.446, 17.629], [-5.279, 18.11, 17.58], [-2.0, 17.455, 17.589], [-8.162, 18.549, 17.619], [-1.498, 12.702, 19.799], [-5.811, 22.758, 19.822], [-3.647, 17.735, 19.687], [-4.274, 13.48, 19.785], [-6.572, 18.4, 19.801], [0.23, 14.543, 19.731], [-7.526, 20.891, 19.711], [-5.424, 15.94, 19.68], [-2.55, 15.312, 19.669], [-4.744, 20.136, 19.689], [-1.921, 10.373, 21.962], [-6.204, 20.365, 21.962], [-4.063, 15.369, 21.962], [-1.208, 14.656, 21.962], [-3.349, 19.652, 21.962], [-2.992, 12.871, 21.962], [-0.137, 12.158, 21.962], [-5.133, 17.867, 21.962], [-2.278, 17.154, 21.962], [-7.988, 18.581, 21.962], [-1.641, 12.058, 24.178], [-5.923, 22.05, 24.178], [-3.782, 17.054, 24.178], [-0.927, 16.34, 24.178], [-6.637, 17.768, 24.178], [0.144, 13.842, 24.178], [-7.707, 20.266, 24.178], [-5.566, 15.27, 24.178], [-2.711, 14.556, 24.178], [-4.852, 19.552, 24.178]]}, "structure_relaxed_by_DFT": {"cell_angstrom": [[3.569, 3.569, 0.0], [-7.137, 10.706, 0.0], [0.0, 0.0, 29.678]], "elements": ["O", "O", "O", "O", "O", "Hf", "Hf", "Hf", "Hf", "Hf", "O", "O", "O", "O", "O", "O", "O", "O", "O", "O", "Hf", "Hf", "Hf", "Hf", "Hf", "O", "O", "O", "O", "O", "O", "O", "O", "O", "O", "Hf", "Hf", "Hf", "Hf", "Hf", "O", "O", "O", "O", "O", "O", "O", "O", "O", "O", "Hf", "Hf", "Hf", "Hf", "Hf", "O", "O", "O", "O", "O", "Cu", "Cu", "Cu", "Cu", "Cu", "Au", "Au", "Au", "Au", "Au", "Cu", "Cu", "Cu", "Cu", "Cu", "Au", "Au", "Au", "Au", "Au", "Cu", "Cu", "Cu", "Cu", "Cu", "Au", "Au", "Au", "Au", "Au", "Cu", "Cu", "Cu", "Cu", "Cu", "Au", "Au", "Au", "Au", "Au"], "positions_angstrom": [[-1.844, 7.14, 5.5], [-1.844, 10.708, 5.5], [-5.413, 10.708, 5.5], [1.724, 3.571, 5.5], [-1.844, 3.571, 5.5], [-3.631, 7.139, 6.44], [-3.631, 10.708, 6.44], [3.506, 3.571, 6.44], [-0.062, 3.571, 6.44], [-0.062, 7.139, 6.44], [-3.628, 8.924, 7.374], [-3.628, 12.492, 7.374], [-0.059, 1.786, 7.374], [-0.059, 5.355, 7.374], [-0.059, 8.924, 7.374], [-1.828, 7.139, 8.092], [-1.828, 10.708, 8.092], [-5.396, 10.708, 8.092], [1.741, 3.57, 8.092], [-1.828, 3.57, 8.092], [-1.78, 8.923, 9.068], [-5.349, 8.923, 9.068], [-5.349, 12.492, 9.068], [1.788, 5.355, 9.068], [-1.78, 5.355, 9.068], [-3.569, 8.922, 10.091], [-3.569, 12.49, 10.091], [0.0, 1.784, 10.091], [0.0, 5.353, 10.091], [-3.569, 5.353, 10.091], [-1.776, 7.145, 10.715], [-1.746, 10.771, 10.688], [-5.39, 10.593, 10.759], [1.776, 3.555, 10.721], [-1.785, 3.566, 10.725], [-3.544, 7.232, 11.713], [-3.543, 10.694, 11.604], [-7.184, 10.56, 11.77], [-0.001, 3.52, 11.706], [0.001, 7.166, 11.722], [-3.192, 9.013, 12.587], [-4.079, 12.324, 12.597], [-0.104, 1.699, 12.67], [-0.009, 5.336, 12.661], [0.059, 9.012, 12.665], [-1.6, 7.193, 13.417], [-1.671, 10.958, 13.45], [-5.769, 10.404, 13.569], [1.625, 3.505, 13.445], [-1.836, 3.581, 13.408], [-1.721, 9.052, 14.23], [-5.442, 8.883, 14.806], [1.595, 1.632, 14.253], [1.693, 5.324, 14.281], [-1.767, 5.4, 14.294], [-3.462, 9.004, 15.133], [-3.855, 11.982, 15.21], [-0.158, 1.717, 15.283], [-0.024, 5.394, 15.295], [0.069, 9.272, 15.23], [-1.846, 10.775, 17.523], [-6.624, 20.528, 17.164], [-3.93, 15.898, 17.305], [-0.714, 15.118, 17.182], [-6.881, 16.161, 17.32], [-2.637, 13.48, 17.462], [-0.012, 12.488, 17.592], [-5.315, 18.174, 17.52], [-1.941, 17.469, 17.525], [-8.168, 18.527, 17.546], [-1.496, 12.8, 19.747], [-5.759, 22.84, 19.762], [-3.628, 17.785, 19.608], [-4.241, 13.559, 19.747], [-6.579, 18.476, 19.741], [0.262, 14.603, 19.661], [-7.498, 20.986, 19.637], [-5.41, 15.996, 19.604], [-2.51, 15.378, 19.583], [-4.724, 20.176, 19.637], [-1.921, 10.341, 21.882], [-6.203, 20.333, 21.882], [-4.062, 15.337, 21.882], [-1.207, 14.623, 21.882], [-3.348, 19.619, 21.882], [-2.992, 12.839, 21.882], [-0.137, 12.125, 21.882], [-5.133, 17.835, 21.882], [-2.278, 17.121, 21.882], [-7.988, 18.549, 21.882], [-1.64, 12.026, 24.098], [-5.922, 22.018, 24.098], [-3.781, 17.022, 24.098], [-0.926, 16.308, 24.098], [-6.636, 17.736, 24.098], [0.144, 13.81, 24.098], [-7.707, 20.234, 24.098], [-5.566, 15.238, 24.098], [-2.711, 14.524, 24.098], [-4.852, 19.52, 24.098]]}, "run_times": ["search of a film's placings with PET-MAD (100 atoms): 116 s on 16 vCPUs (AMD EPYC).", "r²SCAN+rVV10 relaxation of a slab, 5 runs (40 to 100 atoms): 53 to 580 s each on 16 vCPUs (AMD EPYC, Intel Xeon).", "r²SCAN+rVV10 levels of a slab (100 atoms): 116 s on 16 vCPUs (Intel Xeon)."]}